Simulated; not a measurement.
{"film": "amorphous In–Ga oxide (In:Ga = 1:2)", "defect": "an oxygen vacancy", "method": "Plane-wave PAW DFT in VASP 6.6.1, with the potentials In_d, Ga_d_GW, Zn, O and H, at 450 eV, in a periodic amorphous cell of about 72 metal atoms, made self-consistent at the one k-point (¼, ¼, ¼). Each run begins with a rough one in PBEsol, which in a charged cell gives a BRMIX warning, as it starts from neutral atoms. Every run is a single point at a structure that r²SCAN relaxed in our DFT code, in a cell that a learned potential had quenched. A defect's structure is a minimum from a search about one site. It needn't be the lowest there, nor its charge the stable one. The cell has one defect for about 100 O, and a uniform background cancels any charge. Its O are matched to the perfect film's by the least movement, which also names any vacant site, and a distance from the defect is from the nearest of that site and its H. r²SCAN and LAK are meta-GGAs, and HSE06 is a screened hybrid. A quadrupole coupling, as NMR sees it, is C_Q = eQV_zz/h, where V_zz is the largest principal value in size of the electric field gradient at the nucleus, with the atoms at rest and no spin. η is that tensor's asymmetry, from 0 to 1, and near 1 the sign of C_Q means little. Q is 2.85783 for ²H, −25.58 for ¹⁷O, 772 for ¹¹⁵In, 107 for ⁷¹Ga and 122 for ⁶⁷Zn, in mb (Pyykkö, Mol. Phys. 116, 1328, 2018), the last good to 8%. The cores are frozen, so their polarisation is left out. The atoms described are any H, any hydroxyl's O, the nearest metal to any H on metal and, where electrons are trapped, the nearby metal or pair of metals whose spheres gain most s electrons in r²SCAN. Beside an H, those must also match the metals that hold the electrons in our DFT code. If that leaves no O or no metal, the most changed one is added, which is that within 4 Å whose 1s level the defect moves most, up or down. In, Ga and Zn count as bonded to O within 2.65, 2.35 and 2.5 Å, and to H within 2.45, 2.2 and 2.25, and H to O within 1.3.", "film's_making": "The film is modelled by 8 cubic, periodic and stoichiometric cells of 180 atoms, with no surface and no hydrogen of their own. A learned potential cooled each from a melt, at 10 K/ps from 1,900 to 700 K, at no pressure. r²SCAN relaxed the cells to zero pressure, though a cube keeps a shear stress of about 1 GPa, and aged them: it put a vacancy (neutral, and +2) or a proton at each O, or a hydride beside each metal atom, relaxed, undid that and relaxed again, and kept any form that was over 0.04 eV lower with no O–O or metal–metal bond. A wider search can still find lower ones. A sputtered or ALD film isn't made so, and its structure may differ.", "known_errors": "Against PySCF's r²SCAN with all electrons in 11 small molecules, the gradients at In, Ga and Zn were on average 10 to 12% too small with the usual potentials, and 2 to 4% with semicore ones, which free the next s and p shells. With either they were about 4% too small at O, and 3% too large at H. In four cells of amorphous InGaZnO₄, semicore potentials raised In's by 10%, Ga's by 9% and Zn's by 4%. No value here is corrected for that. In five defects' cells with the usual potentials, a cutoff of 600 eV or four k-points moved an element's in r²SCAN by under 1% on average. No larger cell was tried, and no second code has repeated a film.", "lab_check": "Against seven measured couplings of Zn, Ga and O in crystalline oxides and hydroxides, r²SCAN's median miss was 20%, which misses our bar of 15%, LAK's 20% and HSE06's 18%. r²SCAN's were 20 to 26% too small at three Ga, 43% at the one Zn, and up to 17% too large at three O. With semicore potentials, which we tried afterwards, its median miss was 18%. We found none at In or H, or in a film.", "series": "Quadrupole couplings: oxygen vacancies in amorphous In–Ga oxide (In:Ga = 1:2)", "cell": {"name": "cell 4, site 116", "atoms_with_no_defect": "In24 Ga48 O108", "side_Å": 13.1, "film's_density_g/cm³": 5.82}, "charge": "+2", "metals_about_the_vacant_site_in_the_perfect_film": "InGa2", "atoms_within_4_Å_of_the_defect_or_described_below,_by_their_numbers_in_this_cell,_xyz_in_Å": "the vacant site: 0.00 0.00 0.00; O 79: -0.37 -1.97 0.90; Ga 69: 1.67 1.60 0.68; In 22: -0.95 -0.21 -2.31; O 136: 1.65 0.22 1.88; Ga 24: 0.40 -1.06 2.25; O 157: 0.18 -1.84 -2.17; O 127: 2.53 1.16 -0.88; In 18: 0.94 -2.86 -0.60; O 109: 0.39 1.43 -2.79; O 175: 0.63 3.05 0.81; O 102: -2.63 -1.81 -0.49; O 95: 2.76 -1.92 0.11; O 91: -2.79 0.59 -2.08; Ga 31: 3.41 -0.56 -1.14; O 167: -0.67 -0.60 3.65; O 170: 2.45 -0.58 -2.81; In 3: -2.28 -2.65 1.49; O 151: -1.35 3.33 -1.40", "about_this_form": ["The film doesn't go back once this defect is undone, so its changes include a lasting rearrangement."], "nuclei": [{"nucleus": "¹⁷O of atom 157", "is": "the most changed O within 4 Å", "neighbours_(and_how_many_O_each_metal_has)": "In at 1.99 Å (4 O), In at 2.02 Å (5 O), Ga at 2.05 Å (5 O)", "from_the_defect_Å": 2.85, "in_the_perfect_film": "Ga at 1.93 Å (4 O), In at 2.17 Å (5 O), In at 2.25 Å (5 O), In at 2.37 Å (6 O)", "moved_from_there_Å": 1.2, "in_the_perfect_film_in_r²SCAN": {"C_Q_MHz": 2.56, "η": 0.78}, "C_Q_MHz": {"r²SCAN": 5.27, "LAK": 4.83, "HSE06": 5.54}, "η": {"r²SCAN": 0.6, "LAK": 0.59, "HSE06": 0.62}}, {"nucleus": "¹¹⁵In of atom 18", "is": "the most changed metal within 4 Å", "neighbours": "O at 2.02, 2.07, 2.17, 2.18 and 2.24 Å; nearest metal Ga at 3.08 Å", "from_the_defect_Å": 3.07, "in_the_perfect_film": "O at 2.09, 2.11, 2.14, 2.17 and 2.29 Å; nearest metal In at 3.16 Å", "moved_from_there_Å": 0.28, "in_the_perfect_film_in_r²SCAN": {"C_Q_MHz": -252, "η": 0.41}, "C_Q_MHz": {"r²SCAN": -240, "LAK": -236, "HSE06": -253}, "η": {"r²SCAN": 0.4, "LAK": 0.4, "HSE06": 0.41}}], "other_atoms_within_4_Å": {"columns": "the atom (and its neighbours), its distance from the defect in Å, C_Q in MHz in the perfect film in r²SCAN, the same here in r²SCAN, LAK and HSE06, and η here in r²SCAN", "rows": ["O 79 (In2Ga, was In3Ga) 2.20 -2.94 5.57 5.18 5.79 0.17", "Ga 69 (4 O) 2.41 18.7 24.1 24.3 25.1 0.60", "In 22 (4 O, was 5 O) 2.51 -156 -361 -357 -386 0.12", "O 136 (InGa2, was In2Ga2) 2.51 3.10 5.36 5.00 5.56 0.27", "Ga 24 (4 O, was 5 O) 2.52 16.9 13.7 13.9 14.2 0.94", "O 127 (Ga3) 2.92 3.90 4.41 4.24 4.47 0.77", "O 109 (InGa2) 3.16 5.23 5.93 5.59 6.11 0.16", "O 175 (Ga3) 3.21 5.34 5.14 4.83 5.32 0.89", "O 102 (In3) 3.24 4.27 3.29 -3.07 3.50 0.88", "O 95 (In2Ga2) 3.36 3.33 3.46 3.28 3.61 0.56", "O 91 (In2Ga) 3.53 5.21 5.40 5.05 5.63 0.36", "Ga 31 (5 O) 3.64 9.8 15.5 15.5 15.8 0.26", "O 167 (In2Ga) 3.75 -3.95 5.39 5.03 5.65 0.79", "O 170 (Ga3) 3.78 3.66 6.76 6.45 6.90 0.28", "In 3 (5 O) 3.80 301 -120 -119 -127 0.18", "O 151 (Ga3) 3.86 5.69 5.76 5.41 5.93 0.28"]}, "run_times": ["r²SCAN ground state, with core levels and field gradients, in VASP, 2 runs (179 to 180 atoms): 727 to 738 s each on 16 vCPUs (AMD EPYC, Intel Xeon).", "LAK ground state, with core levels and field gradients, in VASP (179 atoms): 647 s on 16 vCPUs (Intel Xeon).", "HSE06 ground state, with core levels and field gradients, in VASP (179 atoms): 3,970 s on 16 vCPUs (AMD EPYC)."]}